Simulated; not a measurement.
{"formula": "RhRuNbO6", "space_group": "P-31c", "property": "plasma frequency and Fermi velocity", "method": {"name": "r²SCAN", "program": "The DFT code and BoltzTraP2 26.3.1", "known_error": "In our tests on 28 metals, its plasma frequencies missed the measured ones by 13% in the median and were mostly too high, most of all in the magnets Fe and FeSn, at 1.7 and 2.6 times the measured."}, "notes": ["BoltzTraP2 interpolated the bands from 884 irreducible k-points. The sums over the Fermi surface are at 300 K, without spin–orbit coupling. The plasma frequency is Drude's, unscreened. All electrons are taken to have one mean free path λ, which isn't calculated. Correlations that make electrons heavier are left out.", "These are the figures of the magnetic order that is given, and can change much with that order.", "The remaining notes are on the crystal's structure and ground state.", "Without a U, r²SCAN can turn an insulating oxide or halide with moments into a metal.", "r²SCAN can give a metal moments that are too large, or that the real one lacks, and can choose the wrong order."], "caution": "The crystal's structure or ground state is in some doubt; see the notes after the results.", "structure": {"cell": {"a": 4.965, "c": 9.029}, "sites": [["Rh", "2c", "1/3", "2/3", 0.25], ["Ru", "2b", 0, 0, 0], ["Nb", "2d", "2/3", "1/3", 0.25], ["O", "12i", 0.0095, 0.3307, 0.625]], "relaxed_in": "r²SCAN", "starting_structure": "a calculated one from the Alexandria database"}, "values": {"plasma_frequency_eV": 1.64, "rms_fermi_velocity_1e5_m_per_s": 1.9, "resistivity_times_mean_free_path_1e-16_ohm_m2": 37.5, "lowest_plasma_frequency_eV": 1.34, "highest_plasma_frequency_eV": 2.11, "resistivity_times_mean_free_path_along_best_axis_1e-16_ohm_m2": 23.7, "resistivity_times_mean_free_path_along_worst_axis_1e-16_ohm_m2": 52.9, "spin_polarisation_of_current_percent": -100}, "ground_state": {"method": "r²SCAN", "program": "dft", "energy_above_hull_meV_per_atom": 66, "magnetic_order": "ferromagnetic"}, "notes_on_the_results": {"notes": ["The plasma frequency is 1.34 eV in the ab plane and 2.11 along c, with a root mean square of 1.64.", "The resistivity times λ is 52.9 × 10⁻¹⁶ Ω m² in the ab plane and 23.7 along c, with a harmonic mean of 37.5.", "The mean plasma frequency is 0.00 eV for the majority spin and 1.64 eV for the minority spin, which add in squares. In these sums the two spins have 0.00 and 0.31 states per eV and atom. With one relaxation time, the current's spin polarisation is 100%, in favour of the minority spin.", "The remaining notes are on the crystal's structure and ground state.", "The Ru ions lie on a symmetry axis and, by a rough count from the net moment, may have their d level partly filled. Uniform strains that split it led to no clearly lower state, but no run started from a Jahn–Teller distortion that alternates from ion to ion. So r²SCAN could have missed a gap that needs such a distortion, or an order of the orbitals or charges.", "The ground state leaves out spin–orbit coupling, which is strong on Ru, and can change or remove the moments, and with them the order and any gap."]}, "run_times": {"this_property": ["r²SCAN single point with band energies, 8 runs (18 atoms, 768 k-points, spin-polarised): from 25 s (bands at 58 k-points) to 1.8 min (bands at 320 k-points) on 16 vCPUs, summing to 7.0 min.", "BoltzTraP2, band interpolation and Boltzmann transport, 4 runs (18 atoms, 7 bands): from 2 s (58 irreducible k-points) to 7 s (884 irreducible k-points) on 4 vCPUs (AMD EPYC), summing to 15 s.", "Together these used 1.9 vCPU-hours."]}}